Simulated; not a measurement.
{"formula": "C12H19NO3", "space_group": "P1", "property": "orbital make-up of the electronic states", "method": {"name": "r²SCAN+rVV10, with Löwdin's projections of the states", "program": "our DFT code", "known_error": "In our tests on 61 crystals, our DFT code and VASP agreed within 0.05 eV on a centre and 1 point on a share nine times in ten, but another choice of orbitals often changes a share by 10 to 60% of itself, and typically moves a centre by 0.1 eV, or by 0.3 for an early metal's d and 0.7 for a metal's p."}, "notes": ["Our DFT code projects the states on free atoms' orbitals, made orthogonal by Löwdin's method, and our own script averages over energy, so counts and shares are approximate.", "A shell's centre is the mean energy of the middle 80% of its filled states, over all its element's atoms, and its marks are the means around their 10% and 90% points. Its count includes its share of the bonds, so a formally empty shell has one too.", "What a shell has below the lowest energy that is counted, as in the 2s bands of N, O and F, is left out, so its count can be short.", "Energies are from the valence-band top, and states are counted down to −12 eV. A shell may have gaps between its marks, so its centre is a mean and needn't be a level. Weight in a distant band can pull a mark far out, and the centre too.", "The shares of the highest filled and the lowest empty state are means over any states that are degenerate with them. Those within 0.3 eV can differ, since a flatter band nearby can outweigh that state.", "The rest of the states lies in shells that aren't named, such as most elements' outer s, or in no orbital, as between the atoms.", "The remaining notes are on the crystal's structure and ground state.", "In a crystal of molecules, the gap in r²SCAN+rVV10 was typically 35 to 45% narrower than by G₀W₀ in our tests."], "structure": {"cell": {"a": 5.873, "b": 10.498, "c": 11.197, "alpha": 109.56, "beta": 103.11, "gamma": 104.65}, "sites": [["C", "1a", 0, 0, 0], ["C", "1a", 0.0035, 0.6617, 0.7322], ["C", "1a", 0.0801, 0.996, 0.1369], ["C", "1a", 0.0974, 0.1149, 0.5111], ["C", "1a", 0.0801, 0.0972, 0.8398], ["C", "1a", 0.1145, 0.4035, 0.3383], ["C", "1a", 0.1362, 0.8584, 0.127], ["C", "1a", 0.1604, 0.0916, 0.9643], ["C", "1a", 0.2054, 0.7215, 0.2683], ["C", "1a", 0.356, 0.8538, 0.0791], ["C", "1a", 0.4515, 0.4743, 0.9306], ["C", "1a", 0.4637, 0.4675, 0.8062], ["C", "1a", 0.6078, 0.4277, 1.0057], ["C", "1a", 0.635, 0.4158, 0.7559], ["C", "1a", 0.6535, 0.4135, 0.6222], ["C", "1a", 0.6777, 0.9199, 0.785], ["C", "1a", 0.743, 0.5682, 0.6309], ["C", "1a", 0.7598, 0.9122, 0.9081], ["C", "1a", 0.7679, 0.6912, 0.4752], ["C", "1a", 0.7746, 0.373, 0.9547], ["C", "1a", 0.7881, 0.3676, 0.8306], ["C", "1a", 0.8295, 0.0143, 0.428], ["C", "1a", 0.8374, 0.0132, 0.7507], ["C", "1a", 0.8544, 0.2897, 0.2632], ["H", "1a", 0.0182, 0.6511, 0.827], ["H", "1a", 0.044, 0.7758, 0.753], ["H", "1a", 0.0371, 0.6317, 0.1943], ["H", "1a", 0.044, 0.8784, 0.2999], ["H", "1a", 0.1087, 0.2162, 0.5862], ["H", "1a", 0.1434, 0.6269, 0.6946], ["H", "1a", 0.1957, 0.0612, 0.5612], ["H", "1a", 0.1944, 0.1371, 0.4435], ["H", "1a", 0.2073, 0.1693, 0.8138], ["H", "1a", 0.2186, 0.7267, 0.3685], ["H", "1a", 0.2741, 0.2058, 0.2457], ["H", "1a", 0.3165, 0.8621, 0.9829], ["H", "1a", 0.3607, 0.9422, 0.3302], ["H", "1a", 0.3937, 0.7545, 0.0666], ["H", "1a", 0.3721, 0.7078, 0.2481], ["H", "1a", 0.3479, 0.159, 0.0348], ["H", "1a", 0.3151, 0.5123, 0.9677], ["H", "1a", 0.3344, 0.4986, 0.7461], ["H", "1a", 0.5233, 0.9455, 0.1512], ["H", "1a", 0.4645, 0.3576, 0.546], ["H", "1a", 0.4884, 0.8532, 0.7158], ["H", "1a", 0.5635, 0.4797, 0.4213], ["H", "1a", 0.5937, 0.4312, 0.1016], ["H", "1a", 0.6061, 0.6171, 0.6544], ["H", "1a", 0.6358, 0.8381, 0.9336], ["H", "1a", 0.6204, 0.73, 0.4968], ["H", "1a", 0.7521, 0.6682, 0.371], ["H", "1a", 0.7122, 0.3386, 0.2521], ["H", "1a", 0.739, 0.2415, 0.5371], ["H", "1a", 0.7716, 0.0216, 0.656], ["H", "1a", 0.8109, 0.2287, 0.3225], ["H", "1a", 0.8385, 0.2146, 0.1642], ["H", "1a", 0.8833, 0.5218, 0.4722], ["H", "1a", 0.8944, 0.3336, 1.0106], ["H", "1a", 0.9175, 0.325, 0.7903], ["H", "1a", 0.9506, 0.773, 0.5412], ["H", "1a", 0.922, -0.0071, 0.1745], ["H", "1a", 0.9672, 0.7635, 0.0602], ["O", "1a", 0.1469, 0.5175, 0.4355], ["O", "1a", 0.2922, 0.3759, 0.3004], ["O", "1a", 0.2976, 0.1122, 0.2308], ["O", "1a", 0.6531, 0.0556, 0.4516], ["O", "1a", 0.7951, 0.8933, 0.3381], ["O", "1a", 0.8196, 0.3482, 0.5798], ["N", "1a", 0.1897, 0.8585, 0.2642], ["N", "1a", 0.7375, 0.556, 0.4938]], "relaxed_in": "r²SCAN+rVV10", "starting_structure": "a measured one from the Crystallography Open Database"}, "values": {"filled_shells": {"C 2p": {"electrons_per_atom": 2.8, "centre_eV": -4.36, "lower_mark_eV": -8.3, "upper_mark_eV": -0.9}, "H 1s": {"electrons_per_atom": 0.6, "centre_eV": -5.03, "lower_mark_eV": -9.3, "upper_mark_eV": -2.6}, "O 2p": {"electrons_per_atom": 4.7, "centre_eV": -2.61, "lower_mark_eV": -7.0, "upper_mark_eV": -0.2}, "N 2p": {"electrons_per_atom": 3.5, "centre_eV": -6.47, "lower_mark_eV": -9.4, "upper_mark_eV": -2.6}}, "shares_within_0.3_eV_of_the_valence_band_top_percent": {"O 2p": 59, "C 2p": 32, "H 1s": 4, "N 2p": 3, "the rest": 2}, "shares_within_0.3_eV_of_the_conduction_band_bottom_percent": {"C 2p": 89, "H 1s": 3, "the rest": 8}, "shares_of_the_highest_filled_state_percent": {"O 2p": 66, "C 2p": 24, "N 2p": 4, "H 1s": 4, "the rest": 1}, "shares_of_the_lowest_empty_state_percent": {"C 2p": 89, "H 1s": 2, "the rest": 9}}, "ground_state": {"method": "r²SCAN+rVV10", "program": "our DFT code", "energy_above_hull_meV_per_atom": 118, "magnetic_order": "none"}, "notes_on_the_results": {"notes": ["The remaining notes are on the crystal's structure and ground state.", "Its volume ends 6% smaller than in the measured structure from which it began. The calculation leaves out thermal and zero-point expansion."]}, "run_times": {"this_property": ["Our DFT code, r²SCAN+rVV10 single point with density of states (70 atoms, 45 k-points, 396-point k-mesh for the density of states): 4.6 min on 16 vCPUs (AMD EPYC)."]}}